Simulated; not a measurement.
{"formula": "Li2U3V2O15", "space_group": "I4_1/amd", "property": "electric field gradients and quadrupole couplings", "method": {"name": "r²SCAN", "program": "dft", "known_error": "In our tests on 74 crystals, 83 quadrupole couplings of various elements lay typically 10% from the measured ones, and within 25% four times in five, though small ones can be far off."}, "notes": ["The gradients are for atoms at rest. Vzz is the tensor's principal value of largest size. A coupling is the size of eQVzz/h, for the isotope's tabulated quadrupole moment Q (Stone, IAEA, INDC(NDS)-0833, 2021). A site's number counts its element's sites in the structure's order. The gradients are calculated with harder PAW data than usual, which can change the gradients at elements other than U by about a tenth.", "Spin–orbit coupling is left out, which can move the gradients at and beside U. In our tests it moved some heavy elements' by next to nothing, and Bi's in Bi₂Se₃ by over half.", "The remaining notes are on the crystal's structure and ground state.", "Where empty 5f levels set the gap, that in r²SCAN can be far narrower than a hybrid functional's, and we haven't tested it against measurement.", "With spin–orbit coupling a gap in r²SCAN is usually too narrow, so it needn't be nearer the real one than the gap without."], "caution": "Some of these results are doubtful; see the notes after them.", "values": {"sites": {"Li": {"Vzz_1e21_V_per_m2": 0.22, "asymmetry": 0.99, "isotope": "7Li", "quadrupole_coupling_size_MHz": 0.21, "highest_NQR_line_MHz": 0.121}, "U1": {"Vzz_1e21_V_per_m2": 77.9, "asymmetry": 0.0, "Vzz_axis": "along c (towards a neighbouring O)"}, "U2": {"Vzz_1e21_V_per_m2": 78.1, "asymmetry": 0.09, "Vzz_axis": "at right angles to c (towards a neighbouring O)"}, "V": {"Vzz_1e21_V_per_m2": 4.31, "asymmetry": 0.38, "isotope": "51V", "quadrupole_coupling_size_MHz": 5.42, "highest_NQR_line_MHz": 1.14}, "O1": {"Vzz_1e21_V_per_m2": 0.88, "asymmetry": 0.0, "isotope": "17O", "quadrupole_coupling_size_MHz": 0.547, "highest_NQR_line_MHz": 0.164}, "O2": {"Vzz_1e21_V_per_m2": 1.55, "asymmetry": 0.25, "isotope": "17O", "quadrupole_coupling_size_MHz": 0.957, "highest_NQR_line_MHz": 0.284}, "O3": {"Vzz_1e21_V_per_m2": 1.57, "asymmetry": 0.37, "isotope": "17O", "quadrupole_coupling_size_MHz": 0.974, "highest_NQR_line_MHz": 0.285}, "O4": {"Vzz_1e21_V_per_m2": 2.33, "asymmetry": 0.39, "isotope": "17O", "quadrupole_coupling_size_MHz": 1.44, "highest_NQR_line_MHz": 0.42}, "O5": {"Vzz_1e21_V_per_m2": -3.58, "asymmetry": 0.12, "isotope": "17O", "quadrupole_coupling_size_MHz": 2.22, "highest_NQR_line_MHz": 0.663}}}, "structure": {"origin_choice": 2, "cell": {"a": 7.36, "c": 24.672}, "sites": [["Li", "8e", 0, 0.25, 0.0307], ["U", "4a", 0, 0.75, 0.125], ["U", "8e", 0, 0.25, 0.2895], ["V", "8e", 0, 0.25, 0.1568], ["O", "4b", 0, 0.25, 0.375], ["O", "8e", 0, 0.25, 0.8017], ["O", "16h", 0, 0.0049, 0.2875], ["O", "16h", 0, 0.059, 0.1178], ["O", "16h", 0, 0.0737, 0.548]], "relaxed_in": "r²SCAN", "starting_structure": "a calculated one from the Materials Project"}, "ground_state": {"method": "r²SCAN", "program": "dft", "energy_above_hull_meV_per_atom": 0, "magnetic_order": "none"}, "notes_on_the_results": {"notes": ["Where the asymmetry is near 1, Vzz's sign and axis say little.", "The remaining notes are on the crystal's structure and ground state.", "The ground state's band edges weren't searched for again with spin–orbit coupling, so its gap with that may be too wide."]}, "run_times": {"this_property": ["r²SCAN single point with electric field gradients (44 atoms, 75 k-points, 800 eV cutoff): 1.7 min on 16 vCPUs (AMD EPYC)."]}}